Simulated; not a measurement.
{"formula": "BeSiN2", "space_group": "Pna2_1", "property": "dielectric response", "method": {"name": "r²SCAN perturbation theory, at 0 K", "program": "dft", "known_error": "In our tests against measurements, in r²SCAN, electronic permittivities of main-group and closed-shell compounds were typically 4% too high (65 crystals), and static ones under 20 were 4% off (85, mostly measured at room temperature)."}, "notes": ["The indices and the reflectance, at normal incidence, hold well below the gap and above the vibrations, and the polarisability is by Clausius and Mossotti's relation. A single permittivity is a mean over directions, and the single index and the reflectance follow from the mean electronic permittivity. The principal indices are listed lowest first, and the birefringence is their spread.", "Tensors have x along a and y in the plane of a and b, and a Born tensor is that of the atom at its site's listed position, with a row for each direction of the field. An element's sites are numbered in the structure's order.", "The listed frequencies are harmonic, at Γ and transverse, with each degenerate set given once. Stability away from Γ wasn't calculated.", "The static permittivity is for a cell that keeps its shape, so it leaves out any part from a piezoelectric strain.", "The remaining notes are on the crystal's structure and ground state.", "The gap in r²SCAN is typically 20 to 30% too narrow, by our tests."], "values": {"static_permittivity": 8.44, "electronic_permittivity": 4.27, "ionic_permittivity": 4.17, "refractive_index": 2.07, "principal_refractive_indices": [2.05, 2.059, 2.092], "birefringence": 0.042, "reflectance_below_the_gap": 0.121, "electronic_polarisability_Å3_per_formula_unit": 4.15, "static_permittivity_tensor": [[8.23, 0, 0], [0, 8.02, 0], [0, 0, 9.08]], "electronic_permittivity_tensor": [[4.24, 0, 0], [0, 4.2, 0], [0, 0, 4.38]], "born_charges_e": [{"site": "Be", "mean": 1.75, "tensor": [[1.69, 0.09, 0.02], [-0.03, 1.76, 0.09], [-0.06, -0.06, 1.8]]}, {"site": "Si", "mean": 3.17, "tensor": [[3.17, -0.14, -0.01], [0.09, 3.04, -0.14], [0.09, 0.11, 3.28]]}, {"site": "N1", "mean": -2.46, "tensor": [[-2.62, 0.14, -0.04], [0.19, -2.4, -0.07], [-0.01, -0.06, -2.35]]}, {"site": "N2", "mean": -2.46, "tensor": [[-2.24, -0.03, 0.06], [-0.14, -2.4, 0.14], [0.06, 0.15, -2.73]]}], "infrared_active_frequencies_cm-1": [304, 315, 406, 426, 436, 462, 516, 542, 545, 555, 588, 595, 634, 638, 641, 644, 663, 666, 680, 719, 731, 731, 759, 783, 791, 806, 843, 884, 885, 893, 894, 926, 946], "permittivity_that_each_adds": [0.0, 0.0, 0.0, 0.02, 0.0, 0.0, 0.01, 0.02, 0.02, 0.07, 0.03, 0.0, 0.44, 0.0, 0.08, 0.52, 0.0, 0.24, 0.26, 0.17, 0.35, 0.02, 0.39, 0.6, 0.04, 0.04, 0.05, 0.15, 0.08, 0.18, 0.17, 0.06, 0.16], "other_optical_frequencies_cm-1": [317, 344, 456, 530, 551, 625, 677, 687, 731, 845, 893, 953], "highest_polar_longitudinal_frequency_cm-1": 1105}, "structure": {"cell": {"a": 4.971, "b": 5.741, "c": 4.673}, "sites": [["Be", "4a", 0.083, 0.1252, 0], ["Si", "4a", 0.0851, 0.625, -0.0003], ["N", "4a", 0.0847, 0.1281, 0.3795], ["N", "4a", 0.079, 0.6221, 0.374]], "relaxed_in": "r²SCAN", "starting_structure": "a measured one from the Crystallography Open Database"}, "ground_state": {"method": "r²SCAN", "program": "dft", "energy_above_hull_meV_per_atom": 0, "magnetic_order": "none"}, "notes_on_the_results": {"notes": ["Of the 4.17 that the ions add to the mean permittivity, 0.60 comes from the vibration at 783 cm⁻¹ (kinetic energy 68% N and 30% Si), 0.52 from that at 644 cm⁻¹ (52% Be and 48% N) and 0.44 from that at 634 cm⁻¹ (61% Be and 38% N). The polar vibrations' mean frequency, weighted by what each adds and taken over inverse squares, is 723 cm⁻¹.", "The lowest optical vibration's kinetic energy is 62% Si and 34% N, and the highest one's 76% N and 15% Si."]}, "run_times": {"this_property": ["r²SCAN DFPT Γ-point phonons, permittivity and Born charges with their ground state (16 atoms, 72 k-points, 288-point k-mesh for the field's response in a reduced basis): 1.9 min on 16 vCPUs (AMD EPYC)."]}}